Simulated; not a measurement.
{"formula": "Hg2SnSiP4", "space_group": "I-4", "property": "electronic permittivity and Born charges", "method": {"name": "HSE06 perturbation theory, with the ions held, on the structure from r²SCAN", "program": "dft", "known_error": "In our tests of HSE06 on 19 crystals without moments, the electronic permittivity was typically 2% from the measured one, and at worst 35% too low."}, "notes": ["The indices and the reflectance, at normal incidence, hold well below the gap and above the vibrations, and the polarisability is by Clausius and Mossotti's relation. A single permittivity is a mean over directions, and the single index and the reflectance follow from the mean electronic permittivity. The principal indices are listed lowest first, and the birefringence is their spread.", "Tensors have x along a and y in the plane of a and b, and a Born tensor is that of the atom at its site's listed position, with a row for each direction of the field. An element's sites are numbered in the structure's order.", "The structure's stability wasn't tested in HSE06.", "The values leave out spin–orbit coupling."], "caution": "Some of these results are doubtful; see the notes after them.", "structure": {"cell": {"a": 5.782, "c": 11.119}, "sites": [["Hg", "2a", 0, 0, 0], ["Hg", "2c", 0, 0.5, 0.25], ["Sn", "2b", 0, 0, 0.5], ["Si", "2d", 0, 0.5, 0.75], ["P", "8g", 0.225, 0.2711, 0.6338]], "relaxed_in": "r²SCAN", "starting_structure": "a calculated one from the Open Quantum Materials Database"}, "values": {"electronic_permittivity": 11.7, "refractive_index": 3.42, "principal_refractive_indices": [3.393, 3.429, 3.429], "birefringence": 0.036, "reflectance_below_the_gap": 0.299, "electronic_polarisability_Å3_per_formula_unit": 34.6, "electronic_permittivity_tensor": [[11.8, 0, 0], [0, 11.8, 0], [0, 0, 11.5]], "born_charges_e": [{"site": "Hg1", "mean": 2.44, "tensor": [[2.44, -0.14, 0], [0.14, 2.44, 0], [0, 0, 2.43]]}, {"site": "Hg2", "mean": 2.44, "tensor": [[2.68, 0.03, 0], [-0.03, 2.68, 0], [0, 0, 1.95]]}, {"site": "Sn", "mean": 2.76, "tensor": [[2.67, 0.17, 0], [-0.17, 2.67, 0], [0, 0, 2.92]]}, {"site": "Si", "mean": 2.17, "tensor": [[2.21, 0.14, 0], [-0.14, 2.21, 0], [0, 0, 2.08]]}, {"site": "P", "mean": -2.45, "tensor": [[-2.49, 0.18, 0.34], [0.28, -2.51, -0.41], [0.27, -0.22, -2.35]]}]}, "ground_state": {"method": "r²SCAN", "program": "dft", "energy_above_hull_meV_per_atom": 16, "magnetic_order": "none"}, "notes_on_the_results": {"notes": ["Where the gap without exact exchange is narrow or closed, as it is here, HSE06's electronic permittivity can be far off.", "The remaining notes are on the crystal's structure and ground state.", "Without spin–orbit coupling, a narrow gap in r²SCAN of a compound of Sb, Te, Hg or Tl can be too wide as well as too narrow."]}, "run_times": {"this_property": ["HSE06 single point (8 atoms, 4×4×4 k-mesh): 18 s on 16 vCPUs (AMD EPYC).", "HSE06 DFPT permittivity and Born charges with their ground state (8 atoms, 4×4×4 k-mesh, 6×6×6 k-mesh for the field's response in a reduced basis, 10×10×10 k-mesh for the sum of the electric susceptibility, 2×2×2 k-mesh for the exact exchange in that response): 10 min on 32 vCPUs (AMD EPYC).", "Together these used 5.5 vCPU-hours."]}}